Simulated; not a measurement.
{"formula": "Cu3B7O13I", "space_group": "F-43c", "property": "refractive index and optical absorption", "method": {"name": "r²SCAN by independent particles, moved to HSE06's gap, without excitons, local fields, phonons or spin–orbit coupling", "program": "dft", "known_error": "In our test on PbTe, whose gap spin–orbit coupling nearly closes, this method falsely made it a solar cell of 28% efficiency."}, "notes": ["Spin–orbit coupling, which is left out, may change the gap and this spectrum.", "The onsets share the error of HSE06's gap. In our tests on nine magnetic oxides of copper, HSE06's gap was always wider than the measured one, by 1.4 eV on average.", "The remaining notes are on the crystal's structure and ground state.", "r²SCAN binds monovalent Cu in halides too weakly against divalent Cu and the metal, by 0.3 to 0.5 eV for each Cu atom in our tests against measurement. So it makes the real CuCl, CuBr and CuI unstable, and halides with less Cu too stable.", "The ground state's band edges weren't searched for again with spin–orbit coupling, so its gap with that may be too wide. The ground state's two gaps alone don't show whether spin–orbit coupling has inverted the bands.", "With spin–orbit coupling a gap in r²SCAN is usually too narrow, unless the bands are inverted, so it needn't be nearer the real one than the gap without.", "r²SCAN can choose the wrong magnetic order, or give one to a crystal that really has none."], "caution": "Some of these results are doubtful; see the notes after them.", "values": {"refractive_index_at_long_wavelengths": 1.98, "electronic_permittivity": 3.92, "refractive_index_at_589_nm": 2.16, "abbe_number": null, "onset_of_direct_absorption_at_1_per_μm_eV": 2.51, "onset_above_band_gap_eV": 0.03, "onset_of_direct_absorption_at_10_per_μm_eV": 2.55, "direct_absorption_at_589_nm_per_μm": 0, "efficiency_of_an_ideal_solar_cell_0.5_μm_thick_by_direct_absorption_percent": 10.2}, "structure": {"cell": {"a": 12.013}, "sites": [["Cu", "24c", 0, 0.25, 0.25], ["B", "24d", 0.25, 0, 0], ["B", "32e", 0.0807, 0.0807, 0.0807], ["O", "8a", 0, 0, 0], ["O", "96h", 0.0175, 0.0984, 0.18], ["I", "8b", 0.25, 0.25, 0.25]], "relaxed_in": "r²SCAN", "starting_structure": "a measured one from the Crystallography Open Database"}, "ground_state": {"method": "r²SCAN", "program": "dft", "energy_above_hull_meV_per_atom": 14, "magnetic_order": "antiferromagnetic"}, "notes_on_the_results": {"notes": ["Spin–orbit coupling takes much of r²SCAN's gap, so this spectrum, which lacks it, may be far from the real one.", "Every transition is moved up by 2.07 eV, which makes the least direct gap 2.51 eV, as in HSE06. The band gap in HSE06 is 2.48 eV, and without phonons nothing is absorbed between the two.", "The transition across r²SCAN's least direct gap, at Γ, is forbidden or nearly so: its Kane energy 2|p|²/m is under 0.01 eV. No transition at that point up to 3.0 eV higher has a mean Kane energy of 1 eV. But absorption is strong just above that gap, so the transition across the least direct gap doesn't describe the edge.", "Up to 10 eV, the mean ε₂, smoothed by 0.1 eV, has 7 peaks, of which the lowest in energy and the most prominent are 4.4 at 2.7 eV, 1.6 at 4.4 eV, 2.2 at 6.8 eV and 5.8 at 8.8 eV.", "The mean index rises by 0.9237 from 656 to 486 nm, for an Abbe number of 1.3, which doesn't count, since the crystal absorbs at or near those wavelengths.", "Sunlight (AM1.5G) offers 6.5 mA/cm² above the band gap of 2.48 eV, of which a film 500 nm thick on a mirror, with no reflection at its front, absorbs 5.1. With only the radiative loss of a perfect absorber with that gap, a film's efficiency would be 10.2%. That is as uncertain as the absorption near the edge.", "The shift exceeds the gap that it corrects, so the strength of the absorption near the edge is uncertain. Where that absorption is strong, the index is uncertain too, even at long wavelengths. In a magnet one shift for all transitions is crude, and those within an ion's own shell, which colour many such crystals, are missing. Its magnetic order, with its orbitals, has less symmetry than the given structure, and so adds to any difference between polarisations. Domains, or warmth, would average that part out. If p, d or f levels of I form a band edge, spin–orbit coupling mixes them, which can brighten a weak or forbidden transition, though not one that parity forbids.", "The remaining notes are on the crystal's structure and ground state.", "Without a U, the gap in r²SCAN of a compound with moments on an open d shell can be several times too narrow."]}, "run_times": {"this_property": ["HSE06 single point with band energies (48 atoms, 16 k-points, bands at 2 k-points, spin-polarised): 1.8 min on 16 vCPUs (AMD EPYC).", "r²SCAN single point with independent-particle optics (48 atoms, 5×5×5 k-mesh, 283 bands, k·p interpolation between the k-points, spin-polarised): 2.9 min on 16 vCPUs (AMD EPYC).", "r²SCAN single point with independent-particle optics (48 atoms, 5×5×5 k-mesh, 1 k-point for the optics, 53 empty bands, spin-polarised): 2.4 min on 16 vCPUs (AMD EPYC).", "Together these used 1.9 vCPU-hours."]}}